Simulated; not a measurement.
{"formula": "Ba2GaTaO6", "space_group": "Fm-3m", "property": "lattice thermal conductivity", "of": {"temperature_K": 300}, "method": {"name": "the phonons' Boltzmann equation with three-phonon, four-phonon and isotope scattering, and wave-like tunnelling between branches, on forces from r²SCAN", "program": "The DFT code, phono3py 4.13 and FourPhonon 1.3, with our own scripts for the force constants", "known_error": "In our test of r²SCAN near 300 K on 44 crystals that are bonded in three dimensions, it lay typically 13% above single crystals' measured values and 50% above polycrystals', and one in ten was off by a factor of 2."}, "notes": ["The crystal is taken as perfectly ordered, and any mixing of its elements on one kind of site, as in a solid solution, would usually lower the conductivity, and greatly if their masses differ widely.", "The conductivity is a mean over directions, for the perfect lattice as it is at 0 K, whether or not that survives to this temperature.", "The force constants were fitted to the forces in 52 randomly displaced supercells, with Born charges found by perturbation theory with r²SCAN.", "The strongest bonds set the cubic forces' share, which says little of a loosely held atom.", "The carriers' medians are weighted by the heat that each mode carries, and that of the free path needn't be the product of the other two. These medians follow whichever modes still carry the heat, so more scattering can raise them.", "Branches are counted from the lowest at each wavevector.", "The phonons' mesh has 729 wavevectors, and a listed mode's share of the heat is that of all its equivalent wavevectors together. The modes nearest Γ also stand for the longer waves that the mesh misses, so their shares, and those of the lowest frequencies, depend on the mesh.", "Tunnelling between branches is in the conductivity, and is left out of the shares of the heat and of the medians.", "Wavevectors q are in the reciprocal axes of the conventional cell.", "The values leave out spin–orbit coupling.", "The remaining notes are on the crystal's structure and ground state.", "In a wide-gap oxide of Ti, V, Nb, Ta, Mo or W, the gap in r²SCAN is typically 0 to 15% below the measured edge of absorption, by our tests.", "With spin–orbit coupling a gap in r²SCAN is usually too narrow, so it needn't be nearer the real one than the gap without."], "values": {"conductivity_W_per_m_K": 7.9, "isotopically_pure_conductivity_W_per_m_K": 7.9, "conductivity_in_100_nm_grains_W_per_m_K": 5.6, "frequency_below_which_heat_is_carried_in_100_nm_grains_cm-1": {"50%": 120, "90%": 340}, "percent_of_heat_by_the_lowest_three_branches_in_100_nm_grains": 47, "lattice_thermal_diffusivity_mm2_per_s": 3.1, "isochoric_heat_capacity_MJ_per_m3_K": 2.57, "heat_carriers": {"median_free_path_nm": 22, "median_speed_km_per_s": 3.0, "median_lifetime_ps": 8.3, "percent_of_heat_capacity_that_carries_half_the_heat": 1.4}, "frequency_below_which_heat_is_carried_cm-1": {"50%": 83, "90%": 316}, "percent_of_heat_by_frequency_cm-1": {"0 to 50": 22, "50 to 100": 39, "100 to 150": 8, "150 to 200": 9, "200 to 250": 4, "250 to 300": 6, "300 to 350": 7, "350 to 400": 3, "over 400": 3}, "percent_of_heat_by_branch": {"1": 16, "2": 23, "3": 23, "4": 1, "5": 2, "6": 2, "7 to 30": 34}, "modes_that_carry_the_most_heat": [{"branch": 3, "at": "q = (1/9, 1/9, 1/9)", "equivalent_wavevectors": 8, "frequency_cm-1": 51, "speed_km_per_s": 6.2, "lifetime_ps": 32, "percent_of_heat": 10.3}, {"branch": 1, "at": "q = (2/9, 0, 0)", "equivalent_wavevectors": 6, "frequency_cm-1": 35, "speed_km_per_s": 3.6, "lifetime_ps": 67, "percent_of_heat": 5.1}, {"branch": 2, "at": "q = (2/9, 0, 0)", "equivalent_wavevectors": 6, "frequency_cm-1": 35, "speed_km_per_s": 3.6, "lifetime_ps": 67, "percent_of_heat": 5.1}, {"branch": 3, "at": "q = (1/3, 1/9, 1/9)", "equivalent_wavevectors": 24, "frequency_cm-1": 89, "speed_km_per_s": 5.2, "lifetime_ps": 8.7, "percent_of_heat": 4.1}, {"branch": 2, "at": "q = (2/9, 2/9, 0)", "equivalent_wavevectors": 12, "frequency_cm-1": 49, "speed_km_per_s": 3.4, "lifetime_ps": 36, "percent_of_heat": 4.0}, {"branch": 3, "at": "q = (2/9, 2/9, 0)", "equivalent_wavevectors": 12, "frequency_cm-1": 79, "speed_km_per_s": 5.5, "lifetime_ps": 12, "percent_of_heat": 3.4}, {"branch": 2, "at": "q = (1/3, 1/9, 1/9)", "equivalent_wavevectors": 24, "frequency_cm-1": 53, "speed_km_per_s": 3.1, "lifetime_ps": 17, "percent_of_heat": 3.0}, {"branch": 1, "at": "q = (1/9, 1/9, 1/9)", "equivalent_wavevectors": 8, "frequency_cm-1": 25, "speed_km_per_s": 3.1, "lifetime_ps": 28, "percent_of_heat": 2.3}], "heat_capacity_weighted_anharmonic_linewidth_percent_of_frequency": 2.0, "cubic_forces_at_classical_thermal_displacements_percent_of_harmonic": 14, "four_phonon_percent_of_heat_carrying_phonons_scattering": 5, "tunnelling_percent_of_conductivity": 5}, "structure": {"cell": {"a": 8.062}, "sites": [["Ba", "8c", 0.25, 0.25, 0.25], ["Ga", "4a", 0, 0, 0], ["Ta", "4b", 0.5, 0.5, 0.5], ["O", "24e", 0.2518, 0, 0]], "relaxed_in": "r²SCAN", "starting_structure": "a calculated one from the Alexandria database"}, "ground_state": {"method": "r²SCAN", "program": "dft", "energy_above_hull_meV_per_atom": 0, "magnetic_order": "none"}, "notes_on_the_results": {"notes": ["The conductivity would be 5% higher without four-phonon scattering, and 1% higher in the relaxation-time approximation.", "Our own correction for the longest sound waves, which phono3py's mesh samples poorly, gives 12% of the conductivity.", "The grains' walls are taken to scatter every phonon. The conductivity in grains includes 0.40 W/(m K) of tunnelling, which was calculated again with the walls' scattering added to the modes' widths.", "Tunnelling isn't calculated again for the mean values without four-phonon scattering and with one isotope of each element, but is held at 0.41 W/(m K).", "By the fitted force constants, the lowest optical mode at Γ is 132 cm⁻¹, with 100% of its kinetic energy on Ba; and the lowest mode of the waves that double the cell, at L, is 87 cm⁻¹, moving the atoms mostly across the wavevector, with 62% of its kinetic energy on Ba and 30% on Ta. A mode can be low because its atoms are heavy, so these shares needn't show which atom is held most loosely.", "A separate calculation of its harmonic spectrum, by frozen waves, found no imaginary mode at its own wavevectors."]}, "run_times": {"this_property": ["Drawing of randomly displaced supercells: 1 s on 4 vCPUs (AMD EPYC).", "r²SCAN single point, 40 runs: from 13 s (30 atoms, 9 k-points) to 26 s (40 atoms, 12 k-points) on 4 vCPUs (AMD EPYC), summing to 13 min.", "r²SCAN single point, 16 runs (50 atoms): from 7 s to 11 s (both of those: 9 k-points) on 16 vCPUs (AMD EPYC), summing to 2.3 min.", "r²SCAN DFPT permittivity and Born charges with their ground state (10 atoms, 4×4×4 k-mesh, further k-points of its own for the field's response): 12 s on 4 vCPUs (AMD EPYC).", "phono3py and FourPhonon, phonon Boltzmann transport with three-phonon scattering and randomly sampled four-phonon processes, after a fit of force constants to given forces (10 atoms, 729 three-phonon q-points): 64 s on 16 vCPUs (AMD EPYC).", "Together these used 1.8 vCPU-hours."]}}